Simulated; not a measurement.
{"formula": "Ga2GeO5", "space_group": "Pnnm", "property": "point defect", "of": {"defect": "O vacancy", "site": ["O", "4g", 0.0741, 0.1367, 0]}, "method": {"name": "HSE06 supercell at one k-point, with the atoms held where r²SCAN left them after a search in PBEsol, and corrected for its size", "program": "VASP 6.6.1, with our DFT code for the band gap and the permittivities, and pydefect 0.10.1 for the correction", "known_error": "Seven anion vacancies' levels were 0.5 eV from measured ones on average."}, "notes": ["The remaining notes are on the crystal's structure and ground state.", "The gap in r²SCAN is typically 20 to 30% too narrow, by our tests."], "caution": "Some of these results are doubtful; see the notes after them.", "structure": {"cell": {"a": 8.12, "b": 8.286, "c": 5.842}, "sites": [["Ga", "4e", 0, 0, 0.2437], ["Ga", "4g", 0.1304, 0.3601, 0], ["Ge", "4g", 0.2464, 0.7511, 0], ["O", "4g", 0.0741, 0.1367, 0], ["O", "4g", 0.1003, 0.5983, 0], ["O", "4g", 0.4309, 0.638, 0], ["O", "8h", 0.229, 0.8732, 0.2439]], "relaxed_in": "r²SCAN", "starting_structure": "a calculated one from the Materials Cloud three-dimensional crystals database, as copied in the data set Massive Atomic Diversity"}, "values": {"host_band_gap_eV": 4.47, "stable_charges": [2, 0], "further_charges_may_be_stable": true, "transition_levels": [{"charges": "+2/0", "above_valence_band_eV": 3.4, "below_conduction_band_eV": 1.08}]}, "ground_state": {"method": "r²SCAN", "program": "our DFT code", "energy_above_hull_meV_per_atom": 14, "magnetic_order": "none"}, "notes_on_the_results": {"notes": ["The perfect crystal gains by a distortion that a defect or a carrier set off in another calculation, so it is probably unstable at 0 K, and these numbers are for the undistorted form.", "Charges from +2 to 0 were calculated, in a supercell of 64 atoms whose images lie 10.0 Å apart. There, at one mean-value k-point, away from Γ, VASP relaxed nine defect structures with PBEsol, and then, with r²SCAN, the best at each charge that the defect held. A relaxation stops, often at its first step in the second functional, once it is predicted to gain under 4 meV more in the first or 8 meV in the second, and that gain is counted. One that runs out of steps may have up to 50 meV left. The size correction (after Kumagai and Oba) uses a static permittivity of 6.8 to 10.4 by axis. Of two sites it is on the one that is lowest at a charge of +2, by 0.74 eV in PBEsol. Its other charges were started only there, and on another site its levels may differ. Of the four sites that O has, only three were calculated.", "VASP then ran HSE06 on three of the defect's structures and on the perfect cell, with the atoms held. Those are the states that were stable in r²SCAN or might become so, and the hybrid hasn't tested any other charge. The valence-band top is the perfect cell's highest level, moved by r²SCAN's step from its k-point to the true top, and the gap of 4.5 eV is HSE06's by our DFT code.", "As the Fermi level rises through the gap, the defect's charge seems to go from +2 to 0. (+2/0) lies 3.40 eV above the valence-band top and 1.08 eV below the conduction-band bottom. It takes more than one electron at once (negative U), and there the charge +1 lies 0.16 eV higher. No negative state was found to be stable in the gap.", "Counting from the valence-band top, the study from r²SCAN's energies, in the same gap, has (+2/0) at 3.26 eV.", "At a charge of +2, its 3 nearest Ga (at first 1.91 Å away) move about 0.25 Å outwards. At a charge of 0, its 3 nearest Ga (at first 1.91 Å away) move by 0.1 to 0.3 Å inwards.", "It didn't settle on every site, so a lower one may have been missed. No run was made at a negative charge, since the search stops where PBEsol shows no level of the defect's own for more electrons, so such a state isn't ruled out.", "The study in r²SCAN has these doubts, which the hybrid hasn't tested. A separate search, for the crystal's neutral vacancies, which our DFT code relaxed from a learned potential's guesses, found this defect lower, with a formation energy at the valence-band top of 0.85 eV at a charge of 0, though perhaps on another site. So a stable charge or a level may be missing or wrong here.", "HSE06 often makes so wide a gap too narrow, by a few tenths of an eV or, in the widest, by over 2 eV, so levels may lie further from one edge or both than is given, and one just inside the true gap may be missed."]}, "run_times": {"this_property": ["Our DFT code, r²SCAN single point (32 atoms, 24 k-points): 14 s on 4 vCPUs (AMD EPYC).", "Our DFT code, HSE06 single point (32 atoms, 16 k-points): 78 s on 16 vCPUs (AMD EPYC).", "Our DFT code, r²SCAN single point with band energies (32 atoms, 54 k-points, bands at 4 k-points): 18 s on 4 vCPUs (AMD EPYC).", "Our DFT code, r²SCAN DFPT Γ-point phonons, permittivity and Born charges with their ground state (32 atoms, 24 k-points, further k-points of its own for the field's response): 1.9 min on 16 vCPUs (AMD EPYC).", "pydefect, finite-size charge corrections, 10 runs: 2 to 3 s each on 4 vCPUs, summing to 27 s.", "Its runs, timed or not, include those on the perfect crystal, and the semilocal search for the defect's structures."]}}